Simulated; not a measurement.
{"formula": "BiP3O9", "space_group": "P2_1/c", "property": "phonon spectrum", "method": {"name": "harmonic phonons by finite displacements in r²SCAN", "program": "The DFT code for the forces and phonopy 4.13 for the interpolation, with our own scripts for the force constants and sums", "known_error": "In our tests of r²SCAN on insulators without moments, the highest optical frequency at Γ, without any longitudinal shift, was typically 1.3% from the measured one (91 crystals) and the entropy at 298 K 1.2% (62), with nine in ten within about 6 and 4%, but one soft polar mode was 30% too low."}, "notes": ["The force constants are from frozen waves at 8 distinct wavevectors, on a superlattice that is at least 13 Å across.", "The LO–TO splitting is from Born charges and ε∞ found by perturbation theory with r²SCAN.", "The optical frequencies at Γ are without the shift of the longitudinal modes.", "The sums over the modes are given whether or not the crystal survives to each temperature, and leave out anharmonicity and thermal expansion.", "An instability between the calculated wavevectors could be missed, as could a weak one to a uniform strain.", "The Debye temperature is that of a Debye spectrum with the same mean frequency, and can lie far from the usual one, which rests on the sound waves.", "The dispersion's lines are in the reciprocal axes of the conventional cell, and run from Γ up to the wave that doubles the primitive cell. A point with * is interpolated, which is least sure for the lowest branches, and can make a real mode imaginary. At ζ = 0 the longitudinal modes have their shift for that direction. Only the lowest and the highest modes are listed, and … stands for the rest.", "Wavevectors q are in the reciprocal axes of the conventional cell.", "The vibrations are calculated without spin–orbit coupling, which can shift them with such heavy atoms.", "The remaining notes are on the crystal's structure and ground state.", "With spin–orbit coupling a gap in r²SCAN is usually too narrow, so it needn't be nearer the real one than the gap without."], "caution": "The crystal's structure or ground state is in some doubt; see the notes after the results.", "values": {"has_imaginary_modes": false, "highest_frequency_cm-1": 1326, "optical_frequencies_at_gamma_cm-1": [35, 42, 55, 59, 61, 62, 73, 76, 79, 79, 86, 91, 91, 97, 99, 100, 103, 108, 111, 116, 117, 118, 126, 127, 128, 130, 133, 134, 137, 138, 150, 152, 164, 164, 168, 181, 184, 185, 185, 192, 194, 200, 200, 220, 231, 233, 239, 244, 245, 248, 255, 255, 265, 266, 267, 276, 281, 305, 310, 315, 319, 320, 324, 345, 348, 360, 363, 371, 371, 376, 380, 385, 385, 416, 419, 432, 432, 433, 435, 445, 452, 453, 454, 455, 463, 475, 479, 480, 482, 497, 504, 508, 513, 518, 518, 532, 536, 541, 541, 546, 554, 564, 565, 573, 575, 680, 682, 686, 686, 722, 724, 754, 756, 771, 773, 794, 794, 918, 918, 959, 971, 992, 992, 1031, 1038, 1045, 1049, 1075, 1077, 1082, 1084, 1096, 1105, 1107, 1113, 1128, 1130, 1141, 1146, 1161, 1167, 1174, 1174, 1174, 1180, 1221, 1224, 1224, 1231, 1235, 1236, 1271, 1317], "highest_longitudinal_frequency_at_gamma_cm-1": 1322, "frequencies_at_zone_boundary_cm-1": {"q = (0, 0, 1/2)": [22, 22, 30, 30, 56, 56, 61, 61, 67, 67, 72, 72, 88, 88, 92, 92, 99, 99, 100, 100, 108, 108, 117, 117, 122, 122, 130, 130, 134, 134, 137, 137, 143, 143, 158, 158, 166, 166, 182, 182, 188, 188, 191, 191, 211, 211, 232, 232, 238, 238, 248, 248, 253, 253, 258, 258, 271, 271, 278, 278, 307, 307, 317, 317, 322, 322, 347, 347, 361, 361, 372, 372, 380, 380, 384, 384, 417, 417, 432, 432, 434, 434, 449, 449, 455, 455, 462, 462, 481, 481, 481, 481, 506, 506, 511, 511, 519, 519, 534, 534, 543, 543, 554, 554, 564, 564, 574, 574, 681, 681, 686, 686, 724, 724, 755, 755, 772, 772, 794, 794, 918, 918, 974, 974, 992, 992, 1035, 1035, 1047, 1047, 1076, 1076, 1083, 1083, 1106, 1106, 1114, 1114, 1132, 1132, 1144, 1144, 1164, 1164, 1174, 1174, 1180, 1180, 1224, 1224, 1230, 1230, 1255, 1255, 1316, 1316], "q = (1/2, 0, 0)": [32, 42, 50, 51, 56, 59, 67, 69, 71, 84, 85, 87, 93, 94, 94, 96, 98, 100, 106, 113, 119, 119, 120, 122, 125, 125, 131, 131, 134, 137, 137, 138, 144, 148, 157, 165, 183, 184, 184, 186, 198, 200, 203, 208, 209, 215, 219, 227, 229, 239, 244, 247, 262, 262, 268, 270, 270, 271, 280, 282, 298, 303, 313, 324, 324, 330, 351, 355, 367, 370, 371, 375, 376, 377, 384, 385, 413, 417, 430, 432, 432, 433, 447, 452, 453, 453, 456, 459, 473, 480, 481, 483, 511, 512, 513, 515, 522, 523, 538, 544, 545, 546, 549, 555, 564, 567, 576, 583, 677, 682, 698, 701, 720, 722, 755, 764, 768, 770, 779, 781, 918, 919, 961, 964, 990, 1000, 1034, 1044, 1050, 1056, 1063, 1073, 1079, 1080, 1081, 1090, 1106, 1108, 1135, 1136, 1140, 1145, 1162, 1164, 1197, 1204, 1214, 1223, 1226, 1226, 1227, 1233, 1234, 1263, 1289, 1298], "q = (1/2, 0, 1/2)": [40, 40, 55, 55, 63, 63, 67, 67, 80, 80, 86, 86, 88, 88, 94, 94, 105, 105, 108, 108, 119, 119, 122, 122, 125, 125, 130, 130, 132, 132, 138, 138, 144, 144, 163, 163, 181, 181, 187, 187, 199, 199, 206, 206, 214, 214, 227, 227, 234, 234, 247, 247, 262, 262, 266, 266, 274, 274, 279, 279, 300, 300, 319, 319, 326, 326, 354, 354, 368, 368, 371, 371, 379, 379, 383, 383, 415, 415, 431, 431, 433, 433, 450, 450, 454, 454, 457, 457, 475, 475, 484, 484, 512, 512, 513, 513, 522, 522, 543, 543, 545, 545, 553, 553, 564, 564, 580, 580, 679, 679, 699, 699, 721, 721, 759, 759, 768, 768, 780, 780, 918, 918, 964, 964, 993, 993, 1044, 1044, 1048, 1048, 1070, 1070, 1080, 1080, 1083, 1083, 1107, 1107, 1136, 1136, 1142, 1142, 1162, 1162, 1200, 1200, 1213, 1213, 1225, 1225, 1228, 1228, 1269, 1269, 1287, 1287], "q = (0, 1/2, 1/2)": [44, 44, 54, 54, 65, 65, 72, 72, 81, 81, 84, 84, 84, 84, 91, 91, 97, 97, 101, 101, 111, 111, 114, 114, 120, 120, 126, 126, 136, 136, 139, 139, 149, 149, 153, 153, 169, 169, 186, 186, 192, 192, 196, 196, 219, 219, 224, 224, 230, 230, 231, 231, 258, 258, 260, 260, 285, 285, 288, 288, 300, 300, 302, 302, 330, 330, 334, 334, 360, 360, 368, 368, 384, 384, 388, 388, 429, 429, 430, 430, 439, 439, 441, 441, 459, 459, 473, 473, 485, 485, 487, 487, 493, 493, 506, 506, 531, 531, 534, 534, 553, 553, 554, 554, 569, 569, 570, 570, 690, 690, 691, 691, 726, 726, 727, 727, 785, 785, 787, 787, 935, 935, 940, 940, 1016, 1016, 1019, 1019, 1058, 1058, 1076, 1076, 1080, 1080, 1090, 1090, 1115, 1115, 1116, 1116, 1156, 1156, 1157, 1157, 1174, 1174, 1175, 1175, 1225, 1225, 1234, 1234, 1282, 1282, 1324, 1324], "q = (0, 1/2, 0)": [46, 46, 52, 52, 60, 60, 70, 70, 80, 80, 85, 85, 86, 86, 91, 91, 99, 99, 102, 102, 111, 111, 114, 114, 122, 122, 126, 126, 134, 134, 139, 139, 149, 149, 156, 156, 169, 169, 188, 188, 191, 191, 197, 197, 207, 207, 224, 224, 227, 227, 237, 237, 256, 256, 262, 262, 280, 280, 296, 296, 300, 300, 304, 304, 332, 332, 333, 333, 359, 359, 368, 368, 382, 382, 390, 390, 428, 428, 430, 430, 440, 440, 440, 440, 456, 456, 474, 474, 485, 485, 487, 487, 494, 494, 506, 506, 529, 529, 536, 536, 552, 552, 556, 556, 567, 567, 572, 572, 689, 689, 691, 691, 724, 724, 729, 729, 786, 786, 787, 787, 935, 935, 940, 940, 1014, 1014, 1021, 1021, 1055, 1055, 1076, 1076, 1080, 1080, 1094, 1094, 1114, 1114, 1118, 1118, 1155, 1155, 1158, 1158, 1174, 1174, 1176, 1176, 1225, 1225, 1234, 1234, 1278, 1278, 1326, 1326], "q = (1/2, 1/2, 0)": [62, 62, 67, 67, 69, 69, 76, 76, 81, 81, 86, 86, 93, 93, 97, 97, 103, 103, 109, 109, 113, 113, 120, 120, 123, 123, 130, 130, 132, 132, 141, 141, 162, 162, 165, 165, 188, 188, 191, 191, 205, 205, 210, 210, 213, 213, 224, 224, 230, 230, 240, 240, 255, 255, 260, 260, 287, 287, 294, 294, 300, 300, 305, 305, 338, 338, 341, 341, 359, 359, 366, 366, 383, 383, 390, 390, 423, 423, 425, 425, 439, 439, 441, 441, 456, 456, 472, 472, 487, 487, 489, 489, 499, 499, 512, 512, 536, 536, 539, 539, 554, 554, 559, 559, 569, 569, 575, 575, 688, 688, 690, 690, 732, 732, 734, 734, 773, 773, 775, 775, 933, 933, 936, 936, 1015, 1015, 1020, 1020, 1050, 1050, 1061, 1061, 1077, 1077, 1082, 1082, 1120, 1120, 1122, 1122, 1154, 1154, 1156, 1156, 1194, 1194, 1202, 1202, 1227, 1227, 1232, 1232, 1292, 1292, 1314, 1314], "q = (1/2, 1/2, 1/2)": [66, 66, 70, 70, 72, 72, 78, 78, 78, 78, 83, 83, 89, 89, 101, 101, 103, 103, 105, 105, 114, 114, 118, 118, 125, 125, 130, 130, 134, 134, 137, 137, 162, 162, 165, 165, 188, 188, 190, 190, 206, 206, 208, 208, 221, 221, 223, 223, 231, 231, 238, 238, 257, 257, 259, 259, 291, 291, 295, 295, 298, 298, 300, 300, 336, 336, 342, 342, 359, 359, 366, 366, 385, 385, 388, 388, 424, 424, 425, 425, 439, 439, 440, 440, 460, 460, 470, 470, 486, 486, 488, 488, 500, 500, 512, 512, 537, 537, 538, 538, 555, 555, 556, 556, 572, 572, 573, 573, 688, 688, 689, 689, 732, 732, 733, 733, 774, 774, 774, 774, 933, 933, 936, 936, 1017, 1017, 1019, 1019, 1054, 1054, 1055, 1055, 1079, 1079, 1080, 1080, 1120, 1120, 1121, 1121, 1154, 1154, 1155, 1155, 1195, 1195, 1200, 1200, 1227, 1227, 1232, 1232, 1302, 1302, 1305, 1305]}, "dispersion_cm-1": {"(ζ, 0, 0)": {"ζ = 0": [0, 0, 0, 35, 42, 55, 59, 61, 62, 73, 76, 79, 79, 86, 91, 92, 97, "…", 1234, 1236, 1265, 1271, 1317], "ζ = 1/4*": [16, 22, 49, 53, 54, 60, 60, 64, 65, 81, 83, 84, 86, 90, 93, 95, "…", 1234, 1235, 1265, 1277, 1309], "ζ = 1/2": [32, 42, 50, 51, 56, 59, 67, 69, 71, 84, 85, 87, 93, 94, 94, "…", 1227, 1233, 1233, 1263, 1289, 1298]}, "(0, ζ, 0)": {"ζ = 0": [0, 0, 0, 35, 42, 55, 59, 61, 62, 73, 76, 79, 79, 86, 91, 91, 97, "…", 1235, 1236, 1263, 1317, 1322], "ζ = 1/4*": [23, 31, 44, 52, 56, 59, 64, 69, 71, 75, 78, 80, 82, 89, 93, "…", 1236, 1253, 1274, 1321, 1324], "ζ = 1/2": [46, 46, 52, 52, 59, 59, 70, 70, 80, 80, 85, 85, 86, 86, 91, 91, 99, 99, 102, 102, 111, 111, 114, 114, 122, 122, 127, 127, 134, 134, "…", 1176, 1176, 1225, 1225, 1234, 1234, 1278, 1278, 1326, 1326]}, "(0, 0, ζ)": {"ζ = 0": [0, 0, 0, 35, 42, 55, 59, 61, 62, 73, 76, 79, 79, 86, 91, 92, 97, "…", 1231, 1236, 1271, 1315, 1317], "ζ = 1/4*": [11, 15, 31, 31, 41, 56, 60, 63, 66, 73, 73, 75, 80, 88, 91, "…", 1230, 1242, 1267, 1315, 1317], "ζ = 1/2": [22, 22, 30, 30, 56, 56, 61, 61, 67, 67, 72, 72, 88, 88, 91, 91, 99, 99, 100, 100, 108, 108, 117, 117, 122, 122, 130, 130, 134, 134, "…", 1180, 1180, 1224, 1224, 1230, 1230, 1255, 1255, 1316, 1316]}}, "density_of_states": {"bin_width_cm-1": 100, "percent_of_modes": [11, 16, 12, 10, 11, 10, 3, 5, 0, 3, 7, 7, 5, 1]}, "mean_frequency_cm-1": 512, "mean_frequency_by_element_cm-1": {"Bi": 99, "P": 640, "O": 515}, "debye_temperature_of_the_mean_frequency_K": 981, "widest_gap_cm-1": 124, "branch_groups": [{"branches": 76, "range_cm-1": [0, 392], "kinetic_energy_percent": {"O": 70, "Bi": 16, "P": 14}}, {"branches": 32, "range_cm-1": [413, 583], "kinetic_energy_percent": {"O": 74, "P": 26}}, {"branches": 4, "range_cm-1": [677, 702], "kinetic_energy_percent": {"O": 56, "P": 43}}, {"branches": 8, "range_cm-1": [720, 794], "kinetic_energy_percent": {"P": 60, "O": 40}}, {"branches": 36, "range_cm-1": [918, 1326], "kinetic_energy_percent": {"O": 71, "P": 29}}], "zero_point_energy_meV_per_atom": 95.1, "vibrational_free_energy_meV_per_atom": {"50 K": 95, "100 K": 93, "200 K": 84, "298 K": 69, "600 K": -8, "1000 K": -161}, "vibrational_entropy_J_per_K_mol_atoms": {"50 K": 1.7, "100 K": 5.2, "200 K": 12.0, "298 K": 17.6, "600 K": 30.7, "1000 K": 42.1}, "isochoric_heat_capacity_J_per_K_mol_atoms": {"50 K": 3.3, "100 K": 7.1, "200 K": 12.5, "298 K": 15.9, "600 K": 21.2, "1000 K": 23.4}, "isochoric_specific_heat_at_298_K_J_per_g_K": 0.463, "mean_on_site_force_constant_N_per_m": {"Bi": 175, "P": 1020, "O": 379}, "rms_displacement_along_one_axis_at_298_K_Å": {"Bi": 0.085, "P": 0.086, "O": 0.115}, "rms_displacement_along_one_axis_at_0_K_Å": {"Bi": 0.032, "P": 0.042, "O": 0.063}, "rms_displacement_by_axis_at_298_K_Å": {"Bi": {"a": 0.085, "b": 0.089, "c": 0.081}, "P": {"a": 0.093, "b": 0.083, "c": 0.082}, "O": {"a": 0.121, "b": 0.11, "c": 0.114}}}, "structure": {"cell": {"a": 7.19, "b": 6.946, "c": 13.769, "beta": 93.43}, "sites": [["Bi", "4e", 0.242, 0.1366, 0.0677], ["P", "4e", 0.234, 0.6859, 0.3637], ["P", "4e", 0.2939, 0.1023, 0.3235], ["P", "4e", 0.2943, 0.6079, 0.1588], ["O", "4e", 0.0869, 0.6113, 0.4273], ["O", "4e", 0.189, 0.5946, 0.8428], ["O", "4e", 0.1978, 0.5866, 0.2602], ["O", "4e", 0.207, 0.0343, 0.5886], ["O", "4e", 0.2162, 0.1786, 0.228], ["O", "4e", 0.2838, 0.2312, 0.4083], ["O", "4e", 0.2981, 0.6863, 0.6307], ["O", "4e", 0.4299, 0.6596, 0.4032], ["O", "4e", 0.4991, 0.5302, 0.1898]], "relaxed_in": "r²SCAN", "starting_structure": "a measured one from the Crystallography Open Database"}, "ground_state": {"method": "r²SCAN", "program": "dft", "energy_above_hull_meV_per_atom": 0, "magnetic_order": "none"}, "notes_on_the_results": {"notes": ["The zone's boundary is listed only where a wave doubles the cell. The softest mode there has 46% of its kinetic energy on Bi, 33% on O and 21% on P, and moves the atoms mostly along a.", "The remaining notes are on the crystal's structure and ground state.", "The ground state's band edges weren't searched for again with spin–orbit coupling, so its gap with that may be too wide.", "Without spin–orbit coupling, a wide gap in r²SCAN of an oxide of Bi is typically within about 10% of the measured edge of absorption."]}, "run_times": {"this_property": ["r²SCAN single point, 352 runs: from 23 s (52 atoms, 32 k-points) to 2.3 min (104 atoms, 16 k-points) on 16 vCPUs, summing to 7.0 h.", "r²SCAN DFPT permittivity and Born charges with their ground state (52 atoms, 18 k-points, further k-points of its own for the field's response): 31 s on 16 vCPUs (AMD EPYC).", "phonopy, phonon spectrum and thermal properties from given force constants (52 atoms): 23 s on 4 vCPUs (AMD EPYC).", "phonopy, phonon density of states from given force constants (52 atoms): 8 s on 4 vCPUs (AMD EPYC).", "phonopy, phonon dispersion from given force constants (52 atoms): 3 s on 4 vCPUs (AMD EPYC).", "Together these used 113 vCPU-hours."]}}